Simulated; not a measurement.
{"material": "amorphous La₆₄Hf₃₀Zr₆ oxide", "family": "amorphous high-κ oxides", "design": {"base": "La", "second": "Hf", "second_percent": 30, "third": "Zr", "third_percent": 6, "fourth": null, "fourth_percent": 0, "nitrogen": 0}, "nominal_atomic_percent": {"Hf": 11.19, "La": 23.88, "O": 62.69, "Zr": 2.24}, "method": "One cell of this glass, which learned potentials quenched from the melt and DFT then relaxed. One cell's values scatter about the glass's. Springs kept the hot anions from pairing. So fast a quench leaves more disorder than a real glass has, and the composition may really crystallise or unmix. VASP then calculated the cells in r²SCAN+rVV10 at one k-point, without spin. A learned potential proposes how the ions follow a strain or a field, and directions in which it slides are pinned. That can leave one cell's modulus a fifth too high. The moduli are Voigt's averages, an upper bound. Neighbours are counted within 1.32 times the cation's usual distance to its three nearest anions, and their means are over the cations. The mean bond length averages each kind of bond's median. The formation energy is from the elements' crystals and molecules, with no correction. The electrons' responses are plain r²SCAN's. The spectrum is of independent electrons on a finer mesh, with the empty bands raised by HSE06's shift. Tauc's line is fitted where α is 30,000 to 200,000 per cm, and no gap is given where it ends well below the cells' lowest transitions. The index is at 633 nm, from ε∞ in a finite field, with that spectrum's dispersion.", "check_against_measurements": {"summary": "Against measurements on dense films and bulk glasses of oxides and oxynitrides, this method's mean error, and its root-mean-square error in a change, were: density 1% low and 5% (45 cases); Young's modulus 18% low and 21% (29 cases); index 1% high and 3% (34 cases); dielectric constant κ 3% low and 37% (76 cases); Tauc gap 13% low and 23% (31 cases, and 1 with no value). Over amorphous materials of all sorts, they were 1% high and 2% for 50 bond lengths, and 1% high and 13% for 53 coordination numbers. No formation energy or thermal conductivity was compared.", "properties": {"density": {"bar": "met", "least_change_taken_as_resolved": "12%"}, "Young's modulus": {"bar": "missed, with an error in a change of 21% (23% among films), against a bar of 11% and 64% for predicting no change", "least_change_taken_as_resolved": "26%"}, "refractive index": {"bar": "missed, with an error in a change of 4.1% among films, against a bar of 3.5% and 19% for predicting no change", "least_change_taken_as_resolved": "7%"}, "dielectric constant κ": {"bar": "missed, with an error in a change of 37% (45% among films), against a bar of 15% and 90% for predicting no change", "least_change_taken_as_resolved": "57%"}, "Tauc gap": {"bar": "missed, with an error in a change of 23%, against a bar of 9% and 39% for predicting no change", "least_change_taken_as_resolved": "26%"}, "mean bond length": {"bar": "missed, with an error in a change of 2.7% among films, against a bar of 2% and 22% for predicting no change", "least_change_taken_as_resolved": "4%"}, "mean coordination number": {"bar": "missed, with an error in a change of 13% (15% among films), against a bar of 10% and 69% for predicting no change", "least_change_taken_as_resolved": "17%"}}}, "known_limit": "In the comparison with measurements, five of nine films with much La or Zr had a calculated κ of 1.6 to 1.8 times the measured one, though two of LaLuO₃ had a third too little. So a rise in κ that comes from adding either may not be real.", "atoms_in_the_cell": {"Hf": 11, "La": 24, "O": 64, "Zr": 3}, "density_g_per_cm3": 7.235, "youngs_modulus_gpa": 103.774, "mean_coordination": 6.816, "mean_bond_length_angstrom": 2.37, "formation_energy_ev_per_atom": -3.763, "static_dielectric_constant": 25.791, "refractive_index": 2.106, "tauc_gap_ev": 5.277, "bulk_modulus_gpa": 106.922, "shear_modulus_gpa": 38.773, "electronic_dielectric_constant": 4.299, "hse06_gap_between_levels_at_gamma_ev": 5.07, "failures": [], "structure_from_the_learned_potential": {"cubic_cell_side_angstrom": 11.485, "positions_angstrom": {"Hf": [[9.719, 10.224, 1.218], [3.835, 1.946, 4.785], [4.978, 7.422, 6.353], [2.77, 6.554, 8.375], [5.219, 8.336, 9.508], [8.372, 4.393, 2.512], [1.536, 0.161, 5.399], [0.084, 4.373, 8.287], [6.059, 3.95, 6.043], [5.048, 0.553, 10.361], [9.748, 4.127, 5.561]], "La": [[8.067, 2.805, 8.473], [1.603, 4.373, 11.391], [3.313, 2.764, 8.13], [10.899, 6.93, 2.272], [11.316, 1.909, 2.788], [11.18, 8.08, 10.28], [9.401, 10.251, 4.377], [5.05, 5.105, 2.939], [11.394, 7.818, 6.339], [8.317, 10.196, 8.808], [5.502, 10.574, 2.032], [2.332, 10.12, 8.443], [3.707, 2.13, 1.392], [8.249, 6.74, 7.71], [8.146, 1.573, 0.313], [7.297, 7.745, 3.984], [7.464, 7.812, 0.4], [1.515, 10.701, 1.291], [5.627, 10.642, 6.141], [1.982, 4.832, 4.92], [0.022, 1.098, 10.056], [3.435, 7.323, 0.884], [5.419, 4.683, 10.321], [7.308, 1.388, 3.951]], "O": [[5.738, 3.614, 8.045], [10.318, 0.571, 0.447], [8.011, 11.181, 1.861], [3.62, 11.417, 0.459], [5.405, 6.931, 11.047], [1.015, 10.401, 10.29], [9.188, 5.377, 4.079], [6.903, 0.969, 9.559], [9.524, 6.817, 0.033], [3.329, 6.497, 3.388], [7.66, 3.992, 0.529], [4.058, 3.864, 5.826], [1.273, 6.463, 0.782], [6.766, 3.701, 3.891], [10.423, 2.991, 7.412], [6.828, 8.261, 6.445], [4.567, 8.756, 4.875], [7.965, 5.058, 9.488], [11.39, 8.927, 0.994], [8.732, 11.089, 6.505], [9.724, 2.981, 10.258], [1.203, 3.014, 9.297], [7.213, 8.079, 9.332], [9.45, 8.177, 5.164], [4.563, 9.155, 7.722], [5.631, 10.007, 10.566], [5.822, 8.34, 2.059], [3.598, 0.002, 5.663], [3.203, 8.032, 9.924], [10.172, 4.653, 1.485], [2.146, 2.105, 5.982], [7.944, 4.519, 6.657], [11.196, 5.403, 9.929], [2.011, 0.817, 3.513], [5.821, 5.93, 5.28], [4.261, 2.514, 10.454], [0.864, 7.059, 4.243], [2.798, 9.124, 2.435], [1.742, 4.957, 7.388], [8.902, 2.234, 5.582], [5.92, 1.163, 0.695], [7.193, 6.03, 2.251], [9.627, 0.678, 8.755], [9.127, 9.592, 10.88], [0.635, 0.158, 7.392], [11.039, 0.536, 4.974], [2.943, 7.023, 6.273], [1.307, 2.156, 0.869], [3.081, 5.076, 9.684], [10.969, 10.931, 2.691], [5.763, 1.874, 5.767], [8.967, 8.6, 2.366], [4.947, 1.09, 3.277], [3.803, 0.438, 8.741], [10.508, 5.573, 6.872], [3.294, 3.398, 3.399], [9.851, 8.39, 8.245], [11.415, 3.691, 4.497], [6.919, 10.38, 4.241], [8.887, 2.394, 2.564], [1.48, 9.572, 5.448], [3.961, 4.769, 0.876], [4.886, 6.551, 8.228], [1.167, 7.784, 8.349]], "Zr": [[2.654, 8.253, 4.244], [9.346, 4.836, 11.0], [10.219, 0.967, 6.784]]}}, "structure_relaxed_by_dft": {"cubic_cell_side_angstrom": 11.482, "positions_angstrom": {"Hf": [[9.732, 10.219, 1.222], [3.841, 1.955, 4.786], [4.995, 7.448, 6.362], [2.774, 6.545, 8.356], [5.206, 8.335, 9.53], [8.357, 4.378, 2.51], [1.522, 0.181, 5.389], [0.089, 4.365, 8.264], [6.065, 3.962, 6.029], [5.043, 0.538, 10.378], [9.741, 4.143, 5.557]], "La": [[8.038, 2.787, 8.467], [1.61, 4.357, 11.361], [3.339, 2.745, 8.131], [10.886, 6.909, 2.293], [11.306, 1.921, 2.765], [11.182, 8.076, 10.284], [9.369, 10.256, 4.369], [5.036, 5.11, 2.939], [11.397, 7.819, 6.335], [8.303, 10.191, 8.803], [5.492, 10.541, 2.06], [2.326, 10.114, 8.414], [3.72, 2.133, 1.404], [8.242, 6.736, 7.727], [8.144, 1.548, 0.327], [7.326, 7.688, 3.991], [7.462, 7.819, 0.398], [1.53, 10.696, 1.301], [5.638, 10.669, 6.15], [1.973, 4.817, 4.917], [0.016, 1.096, 10.041], [3.417, 7.311, 0.884], [5.433, 4.681, 10.321], [7.312, 1.386, 3.966]], "O": [[5.731, 3.621, 8.035], [10.34, 0.572, 0.469], [8.019, 11.167, 1.885], [3.621, 11.415, 0.462], [5.399, 6.923, 11.054], [1.026, 10.407, 10.273], [9.141, 5.396, 4.076], [6.892, 0.948, 9.55], [9.514, 6.8, 0.03], [3.337, 6.503, 3.399], [7.654, 3.959, 0.532], [4.071, 3.872, 5.793], [1.26, 6.445, 0.787], [6.752, 3.7, 3.892], [10.427, 2.987, 7.388], [6.856, 8.262, 6.442], [4.572, 8.773, 4.884], [7.948, 5.051, 9.502], [11.392, 8.93, 1.0], [8.668, 11.12, 6.487], [9.72, 2.959, 10.246], [1.21, 3.009, 9.276], [7.201, 8.075, 9.338], [9.482, 8.172, 5.115], [4.607, 9.177, 7.733], [5.628, 9.99, 10.604], [5.827, 8.32, 2.072], [3.586, 0.03, 5.685], [3.195, 8.037, 9.923], [10.163, 4.637, 1.495], [2.132, 2.134, 5.951], [7.944, 4.53, 6.656], [11.184, 5.388, 9.91], [2.005, 0.802, 3.493], [5.833, 5.942, 5.289], [4.277, 2.506, 10.445], [0.875, 7.054, 4.243], [2.827, 9.114, 2.432], [1.754, 4.954, 7.37], [8.871, 2.254, 5.6], [5.921, 1.156, 0.7], [7.182, 6.01, 2.224], [9.617, 0.671, 8.743], [9.12, 9.609, 10.878], [0.63, 0.173, 7.38], [11.024, 0.568, 4.968], [2.958, 7.049, 6.283], [1.315, 2.169, 0.857], [3.1, 5.065, 9.664], [10.967, 10.929, 2.706], [5.76, 1.874, 5.781], [8.97, 8.59, 2.351], [4.945, 1.097, 3.282], [3.806, 0.428, 8.745], [10.518, 5.573, 6.851], [3.266, 3.401, 3.398], [9.847, 8.392, 8.237], [11.389, 3.711, 4.46], [6.908, 10.377, 4.241], [8.882, 2.386, 2.576], [1.483, 9.58, 5.461], [3.954, 4.742, 0.879], [4.889, 6.572, 8.232], [1.17, 7.773, 8.351]], "Zr": [[2.666, 8.258, 4.256], [9.347, 4.816, 11.0], [10.189, 0.975, 6.773]]}}, "run_times": ["melt and quench on the learned potential PET-MAD-S 1.6, 6 runs (99 to 102 atoms): 8,058 to 12,116 s each on 4 vCPUs (AMD EPYC).", "r²SCAN+rVV10 relaxation in VASP, 6 runs (99 to 102 atoms): 563 to 4,730 s each on 16 vCPUs (AMD EPYC, Intel Xeon).", "r²SCAN response to a field in VASP, 4 runs (99 to 102 atoms): 2,339 to 3,613 s each on 16 vCPUs (AMD EPYC, Intel Xeon).", "r²SCAN+rVV10 force constants in VASP, 4 runs (99 to 102 atoms): 1,072 to 2,359 s each on 16 vCPUs (AMD EPYC, Intel Xeon).", "r²SCAN+rVV10 elastic constants in VASP, 6 runs (99 to 102 atoms): 1,625 to 3,120 s each on 16 vCPUs (AMD EPYC, Intel Xeon).", "HSE06 levels in VASP, 4 runs (99 to 102 atoms): 391 to 608 s each on 16 vCPUs (AMD EPYC, Intel Xeon).", "r²SCAN optical spectrum in VASP, 4 runs (99 to 102 atoms): 1,141 to 1,462 s each on 16 vCPUs (AMD EPYC, Intel Xeon)."]}